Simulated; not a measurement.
{"material": "IrGa on c-BN(110)", "family": "contacts to nitride semiconductors", "design": {"semiconductor": "c-BN", "face": "(110)", "contact": "IrGa"}, "name": "IrGa on c-BN(110)", "semiconductor": "c-BN", "semiconductor_face": "(110)", "contact": "IrGa", "contact_structure": "relaxed from COD 1523837", "contact_space_group": "Pm-3m", "spin": "none, so any magnetic order is left out", "terminating_element": null, "segregated_element": null, "method": "Periodic cells of alternating semiconductor and contact, each with two interfaces and its own orientation of the contact, which takes the strain. The learned potential PET-MAD chose each cell's endings and arrangement. Our DFT code then relaxed all but the semiconductor's middle in r²SCAN (PAW, 480 eV). A barrier joins r²SCAN's Fermi level to the bulk's HSE06 band edges through the electrostatic potential in that middle, with spin–orbit coupling in the valence edge. It and the interface energy are means of the cell's two interfaces. The interface energy is against the bulk semiconductor and the strained contact, whose strain energy is the learned potential's, at the chemical potentials given, which are in the middle of any range that is left free, and against the pure element for any added atoms. That with no reservoir has each cell at the potentials that favour it least, of those that the two crystals allow. A relaxation has settled once its forces are under 0.12 eV/Å and the next step promises under 0.03 eV, or once they are under 0.35 eV/Å and two steps have gained under 0.03 eV.", "check_against_measurements": {"summary": "This method failed its comparison with measurements on such contacts. Against published electron barriers of 13 contacts on GaN and AlN, it was 1.16 eV off (root mean square), though studies of n-type and p-type layers differ by more than that among themselves. Within one study, the difference between two contacts was 1.00 eV off, which is worse than the 0.42 eV of predicting none. AlGaN₂, BN, most compounds and interface energies are unchecked. That comparison came before the search was made to favour stoichiometric faces, and a rerun of most of its cases was still worse than predicting none. The calculated gaps of GaN and AlN are 3.15 and 5.61 eV, against a measured 3.43 (Liu et al., MRS Proceedings) and 6.02 (Physical Review B 82, 075208, 2010). So these values are this method's, and aren't known to be a real contact's.", "properties": {}}, "notes": ["every interface is clean and at 0 K; the search lets the outer 3 to 4 Å of each crystal mix, which for a reactive metal can take up most or all of the contact, as that may be only 11 Å thick", "the search is short and can miss the lowest arrangement, and the barriers have no image lowering or band bending", "the k-mesh is shifted to leave out the zone's centre, so states at a band's very edge aren't sampled; a negative barrier means that the Fermi level lies in the band, and its size is rough", "VASP supplied the band edges' small steps from the k-mesh to the true extrema, and the spin–orbit shift", "in choosing the cells, any more or less N than a stoichiometric face has was priced at whichever end of the semiconductor's range of chemical potentials favours it least"], "electron_barrier_eV": 2.53, "hole_barrier_eV": 3.25, "hse06_band_gap_eV": 5.78, "interface_energy_J_per_m2": 3.47, "interface_energy_with_no_reservoir_J_per_m2": 3.86, "values_are": "means over the cells", "cells_without_a_result": 0, "barrier_standard_error_eV": 0.14, "barrier_standard_error_is": "from the 0.27 eV by which such a contact's cells usually scatter", "chemical_potentials_against_the_elements_eV": {"B": -1.32, "N": -1.32, "Ir": -0.43, "Ga": -0.43}, "cells": [{"contact_face": "(100)", "contact_strains_percent": [3.4, -2.5], "area_angstrom2": 55.4, "formula": "B96Ga30Ir24N96", "electron_barrier_eV": 2.26, "hole_barrier_eV": 3.53, "interface_energy_J_per_m2": 3.54, "k_mesh": [4, 4, 1], "largest_force_eV_per_angstrom": 0.183, "relaxation_settled": true, "thickest_mixed_layer_angstrom": 0.0, "contact_atoms": 54, "contact_atoms_over_3.6_angstrom_from_the_semiconductors": 41, "structure_from_the_learned_potential": {"lattice_angstrom": [[5.11, 3.613, 0.0], [-5.11, 7.227, 0.0], [0.439, -2.412, 35.415]], "species": ["Ga", "Ga", "Ga", "Ga", "Ga", "Ga", "Ir", "Ir", "Ir", "Ir", "Ir", "Ir", "Ga", "Ga", "Ga", "Ga", "Ga", "Ga", "N", "B", "N", "N", "N", "B", "N", "N", "B", "B", "B", "B", "B", "N", "N", "N", "B", "N", "B", "B", "N", "B", "B", "N", "N", "N", "B", "B", "N", "N", "N", "N", "B", "B", "B", "B", "B", "N", "B", "N", "B", "N", "B", "N", "B", "B", "N", "N", "N", "B", "B", "N", "N", "N", "B", "N", "N", "B", "B", "B", "N", "N", "N", "N", "N", "N", "B", "B", "B", "B", "B", "B", "N", "N", "N", "N", "N", "N", "B", "B", "B", "B", "B", "B", "N", "N", "N", "N", "N", "N", "B", "B", "B", "B", "B", "B", "N", "N", "N", "N", "N", "N", "B", "B", "B", "B", "B", "B", "N", "N", "N", "N", "N", "N", "B", "B", "B", "B", "B", "B", "N", "N", "N", "N", "N", "N", "B", "B", "B", "B", "B", "B", "B", "B", "N", "B", "N", "B", "N", "N", "N", "B", "B", "N", "N", "B", "B", "B", "N", "N", "B", "N", "N", "B", "N", "B", "B", "B", "B", "B", "N", "N", "N", "N", "B", "B", "N", "N", "N", "B", "B", "B", "B", "N", "N", "B", "N", "N", "N", "B", "B", "B", "B", "B", "N", "N", "B", "N", "N", "N", "N", "B", "Ga", "Ga", "Ga", "Ga", "Ga", "Ga", "Ir", "Ir", "Ir", "Ir", "Ir", "Ir", "Ga", "Ga", "Ga", "Ga", "Ga", "Ga", "Ir", "Ir", "Ir", "Ir", "Ir", "Ir", "Ga", "Ga", "Ga", "Ga", "Ga", "Ga", "Ir", "Ir", "Ir", "Ir", "Ir", "Ir"], "cartesian_positions_angstrom": [[-1.746, 6.263, -14.695], [4.161, 3.186, -14.687], [2.457, 5.635, -14.674], [-0.033, 3.81, -14.657], [1.663, 1.44, -14.651], [0.788, 7.993, -14.641], [-3.9, 6.541, -13.296], [-0.554, 1.663, -13.129], [-2.094, 4.213, -13.095], [2.047, 3.526, -13.06], [0.356, 5.959, -13.062], [-1.308, 8.38, -12.975], [2.48, 5.743, -11.743], [-1.916, 6.323, -11.654], [1.575, 1.295, -11.622], [-0.04, 3.657, -11.601], [4.315, 3.199, -11.588], [0.853, 8.022, -11.53], [-2.521, 6.212, -9.637], [1.244, 9.013, -9.632], [2.533, 6.173, -9.619], [-0.039, 9.914, -9.597], [-0.02, 2.702, -9.6], [1.318, 1.867, -9.586], [-0.002, 6.206, -9.517], [2.584, 2.706, -9.506], [-1.272, 1.961, -9.334], [-1.294, 9.224, -9.302], [-1.269, 5.542, -9.294], [1.254, 5.536, -9.29], [-2.562, 7.22, -8.354], [-3.827, 8.103, -8.353], [1.27, 8.096, -8.334], [-1.272, 8.089, -8.338], [0.018, 0.009, -8.33], [3.847, 4.503, -8.31], [0.006, 7.216, -8.292], [2.561, 3.602, -8.286], [-1.288, 4.452, -8.302], [0.001, 3.582, -8.288], [-2.577, 3.616, -8.297], [1.27, 4.466, -8.285], [-2.55, 6.303, -7.051], [-0.003, 9.927, -7.04], [1.283, 1.781, -7.024], [-3.838, 5.411, -7.03], [2.55, 6.308, -7.032], [0.003, 2.687, -7.021], [2.558, 2.692, -7.006], [-0.009, 6.309, -7.004], [-1.27, 1.801, -6.987], [-1.276, 9.03, -6.984], [1.27, 5.415, -6.966], [-1.279, 5.411, -6.977], [-2.552, 7.22, -5.748], [1.281, 0.889, -5.758], [0.0, -0.007, -5.739], [1.282, 8.128, -5.754], [-2.557, 3.611, -5.732], [-1.274, 8.124, -5.749], [0.005, 3.601, -5.731], [3.828, 4.513, -5.746], [2.552, 3.605, -5.726], [0.004, 7.226, -5.728], [1.274, 4.51, -5.737], [-1.277, 4.507, -5.744], [-2.553, 6.322, -4.476], [-3.832, 5.423, -4.463], [1.276, 1.801, -4.464], [2.555, 6.324, -4.471], [-0.005, 9.932, -4.47], [2.554, 2.704, -4.467], [-1.279, 9.03, -4.455], [-0.001, 2.707, -4.469], [-0.002, 6.324, -4.466], [-1.276, 1.806, -4.455], [1.278, 5.422, -4.453], [-1.277, 5.419, -4.456], [1.278, 8.13, -3.194], [1.278, 0.903, -3.194], [3.832, 4.517, -3.194], [-1.278, 4.517, -3.194], [-1.278, 8.13, -3.194], [1.278, 4.517, -3.194], [-2.555, 7.227, -3.194], [2.555, 3.613, -3.194], [0.0, 3.613, -3.194], [0.0, 7.227, -3.194], [-5.11, 7.227, -3.194], [-2.555, 3.613, -3.194], [-2.555, 6.323, -1.916], [2.555, 2.71, -1.916], [0.0, 2.71, -1.916], [0.0, 6.323, -1.916], [0.0, 9.936, -1.916], [2.555, 6.323, -1.916], [-1.278, 9.033, -1.916], [-1.278, 1.807, -1.916], [1.278, 5.42, -1.916], [-3.832, 5.42, -1.916], [1.278, 1.807, -1.916], [-1.278, 5.42, -1.916], [-1.278, 8.13, -0.639], [3.832, 4.517, -0.639], [1.278, 4.517, -0.639], [1.278, 8.13, -0.639], [1.278, 0.903, -0.639], [-1.278, 4.517, -0.639], [-5.11, 7.227, -0.639], [0.0, 3.613, -0.639], [-2.555, 3.613, -0.639], [-2.555, 7.227, -0.639], [2.555, 3.613, -0.639], [0.0, 7.227, -0.639], [0.0, 9.936, 0.639], [0.0, 2.71, 0.639], [2.555, 6.323, 0.639], [-2.555, 6.323, 0.639], [2.555, 2.71, 0.639], [0.0, 6.323, 0.639], [1.278, 1.807, 0.639], [1.278, 5.42, 0.639], [-1.278, 5.42, 0.639], [-1.278, 9.033, 0.639], [-1.278, 1.807, 0.639], [-3.832, 5.42, 0.639], [1.278, 0.903, 1.916], [1.278, 4.517, 1.916], [-1.278, 4.517, 1.916], [-1.278, 8.13, 1.916], [3.832, 4.517, 1.916], [1.278, 8.13, 1.916], [2.555, 3.613, 1.916], [-2.555, 3.613, 1.916], [0.0, 7.227, 1.916], [-5.11, 7.227, 1.916], [0.0, 3.613, 1.916], [-2.555, 7.227, 1.916], [2.555, 2.71, 3.194], [2.555, 6.323, 3.194], [0.0, 6.323, 3.194], [0.0, 9.936, 3.194], [0.0, 2.71, 3.194], [-2.555, 6.323, 3.194], [-1.278, 1.807, 3.194], [-1.278, 5.42, 3.194], [-3.832, 5.42, 3.194], [1.278, 1.807, 3.194], [1.278, 5.42, 3.194], [-1.278, 9.033, 3.194], [-2.556, 3.615, 4.45], [-0.004, 7.224, 4.457], [3.835, 4.508, 4.468], [0.004, 3.61, 4.455], [1.274, 8.128, 4.46], [0.006, -0.004, 4.454], [-1.277, 4.513, 4.468], [1.278, 4.515, 4.468], [1.278, 0.904, 4.473], [-2.555, 7.226, 4.465], [2.554, 3.607, 4.467], [-1.279, 8.131, 4.479], [2.556, 6.318, 5.732], [-1.284, 5.422, 5.725], [-1.278, 1.798, 5.729], [-3.833, 5.419, 5.724], [-0.0, 6.31, 5.743], [-0.003, 2.707, 5.748], [1.287, 5.413, 5.73], [-2.556, 6.322, 5.757], [-0.003, 9.932, 5.751], [1.282, 1.804, 5.744], [2.56, 2.698, 5.758], [-1.28, 9.03, 5.749], [-2.564, 3.608, 6.967], [-0.008, 7.226, 6.969], [0.008, 3.62, 6.983], [0.005, 0.0, 6.987], [1.268, 8.122, 7.006], [3.84, 4.5, 7.007], [1.284, 4.502, 7.017], [-1.287, 4.51, 7.026], [2.562, 3.593, 7.022], [-2.56, 7.221, 7.034], [1.275, 0.899, 7.045], [-1.277, 8.123, 7.052], [2.553, 6.273, 8.287], [1.281, 5.395, 8.284], [-1.268, 1.795, 8.289], [-1.306, 5.433, 8.294], [-3.832, 5.417, 8.296], [0.018, 2.704, 8.304], [-0.011, 6.266, 8.298], [1.302, 1.821, 8.334], [-2.57, 6.295, 8.34], [0.003, 9.907, 8.342], [2.563, 2.691, 8.35], [-1.283, 9.035, 8.358], [-2.574, 3.74, 9.28], [0.017, 7.352, 9.298], [-0.009, 0.192, 9.314], [0.003, 3.771, 9.334], [3.861, 4.502, 9.501], [1.282, 8.023, 9.518], [2.59, 3.677, 9.584], [1.253, 4.518, 9.598], [1.245, 0.889, 9.601], [-1.298, 4.378, 9.614], [-1.233, 8.026, 9.637], [-2.581, 7.215, 9.634], [-2.97, 6.221, 11.529], [0.496, 1.394, 11.586], [1.242, 5.464, 11.596], [2.859, 3.105, 11.619], [-0.626, 8.137, 11.653], [-1.346, 3.938, 11.736], [-0.023, 10.192, 12.982], [1.639, 7.761, 13.055], [3.332, 5.329, 13.05], [-0.808, 6.02, 13.086], [0.729, 3.47, 13.129], [-2.618, 8.345, 13.29], [-3.033, 6.183, 14.635], [2.95, 3.244, 14.65], [1.257, 5.61, 14.652], [-1.366, 3.824, 14.667], [0.336, 1.381, 14.686], [-0.459, 8.071, 14.686], [-0.9, 5.918, 16.177], [0.798, 3.511, 16.186], [-2.617, 8.312, 16.248], [1.642, 7.717, 16.183], [3.357, 5.312, 16.21], [-0.048, 10.136, 16.19], [-0.482, 8.028, 17.703], [1.225, 5.612, 17.704], [2.929, 3.203, 17.702], [-3.03, 6.21, 17.708], [-1.333, 3.814, 17.695], [0.371, 1.4, 17.714], [-0.896, 5.916, 19.22], [0.791, 3.506, 19.2], [-2.605, 8.326, 19.221], [1.645, 7.716, 19.158], [3.358, 5.313, 19.228], [-0.052, 10.134, 19.225]]}, "structure_relaxed_in_r2scan": {"lattice_angstrom": [[5.11, 3.613, 0.0], [-5.11, 7.227, 0.0], [0.416, -2.425, 35.22]], "species": ["Ga", "Ga", "Ga", "Ga", "Ga", "Ga", "Ir", "Ir", "Ir", "Ir", "Ir", "Ir", "Ga", "Ga", "Ga", "Ga", "Ga", "Ga", "N", "B", "N", "N", "N", "B", "N", "N", "B", "B", "B", "B", "B", "N", "N", "N", "B", "N", "B", "B", "N", "B", "B", "N", "N", "N", "B", "B", "N", "N", "N", "N", "B", "B", "B", "B", "B", "N", "B", "N", "B", "N", "B", "N", "B", "B", "N", "N", "N", "B", "B", "N", "N", "N", "B", "N", "N", "B", "B", "B", "N", "N", "N", "N", "N", "N", "B", "B", "B", "B", "B", "B", "N", "N", "N", "N", "N", "N", "B", "B", "B", "B", "B", "B", "N", "N", "N", "N", "N", "N", "B", "B", "B", "B", "B", "B", "N", "N", "N", "N", "N", "N", "B", "B", "B", "B", "B", "B", "N", "N", "N", "N", "N", "N", "B", "B", "B", "B", "B", "B", "N", "N", "N", "N", "N", "N", "B", "B", "B", "B", "B", "B", "B", "B", "N", "B", "N", "B", "N", "N", "N", "B", "B", "N", "N", "B", "B", "B", "N", "N", "B", "N", "N", "B", "N", "B", "B", "B", "B", "B", "N", "N", "N", "N", "B", "B", "N", "N", "N", "B", "B", "B", "B", "N", "N", "B", "N", "N", "N", "B", "B", "B", "B", "B", "N", "N", "B", "N", "N", "N", "N", "B", "Ga", "Ga", "Ga", "Ga", "Ga", "Ga", "Ir", "Ir", "Ir", "Ir", "Ir", "Ir", "Ga", "Ga", "Ga", "Ga", "Ga", "Ga", "Ir", "Ir", "Ir", "Ir", "Ir", "Ir", "Ga", "Ga", "Ga", "Ga", "Ga", "Ga", "Ir", "Ir", "Ir", "Ir", "Ir", "Ir"], "cartesian_positions_angstrom": [[-1.731, 6.318, -14.632], [4.179, 3.265, -14.618], [2.479, 5.696, -14.617], [-0.044, 3.882, -14.599], [1.661, 1.496, -14.59], [0.814, 8.087, -14.582], [-3.876, 6.606, -13.232], [-0.566, 1.707, -13.088], [-2.061, 4.267, -13.041], [2.006, 3.583, -13.058], [0.403, 6.049, -13.092], [-1.302, 8.448, -12.943], [2.478, 5.769, -11.733], [-1.866, 6.385, -11.657], [1.589, 1.357, -11.621], [-0.032, 3.736, -11.583], [4.299, 3.275, -11.575], [0.881, 8.09, -11.536], [-2.521, 6.23, -9.629], [1.244, 9.036, -9.651], [2.54, 6.189, -9.598], [-0.032, 9.932, -9.587], [-0.02, 2.72, -9.584], [1.322, 1.885, -9.614], [-0.002, 6.232, -9.506], [2.589, 2.72, -9.502], [-1.26, 1.952, -9.37], [-1.292, 9.23, -9.336], [-1.266, 5.546, -9.325], [1.253, 5.531, -9.324], [-2.566, 7.228, -8.375], [-3.826, 8.118, -8.342], [1.271, 8.115, -8.331], [-1.276, 8.108, -8.333], [0.021, 0.018, -8.348], [3.854, 4.524, -8.296], [0.007, 7.235, -8.321], [2.566, 3.619, -8.306], [-1.29, 4.472, -8.3], [0.001, 3.597, -8.313], [-2.581, 3.622, -8.324], [1.27, 4.482, -8.278], [-2.554, 6.319, -7.041], [0.006, 9.935, -7.031], [1.291, 1.794, -7.04], [-3.833, 5.416, -7.043], [2.546, 6.317, -7.021], [0.007, 2.704, -7.019], [2.562, 2.708, -7.001], [-0.006, 6.322, -7.002], [-1.269, 1.813, -7.003], [-1.275, 9.041, -7.008], [1.268, 5.418, -6.984], [-1.284, 5.425, -6.998], [-2.557, 7.223, -5.76], [1.282, 0.897, -5.749], [0.007, -0.004, -5.755], [1.275, 8.126, -5.747], [-2.561, 3.614, -5.746], [-1.276, 8.126, -5.748], [0.003, 3.607, -5.746], [3.837, 4.517, -5.743], [2.561, 3.606, -5.741], [-0.0, 7.223, -5.741], [1.279, 4.509, -5.731], [-1.28, 4.512, -5.745], [-2.554, 6.323, -4.473], [-3.832, 5.421, -4.474], [1.278, 1.808, -4.472], [2.554, 6.323, -4.468], [0.002, 9.937, -4.472], [2.557, 2.709, -4.463], [-1.276, 9.035, -4.469], [-0.001, 2.711, -4.469], [-0.002, 6.322, -4.463], [-1.276, 1.807, -4.467], [1.277, 5.421, -4.462], [-1.279, 5.418, -4.468], [1.278, 8.13, -3.194], [1.278, 0.903, -3.194], [3.832, 4.517, -3.194], [-1.278, 4.517, -3.194], [-1.278, 8.13, -3.194], [1.278, 4.517, -3.194], [-2.555, 7.227, -3.194], [2.555, 3.613, -3.194], [0.0, 3.613, -3.194], [0.0, 7.227, -3.194], [-5.11, 7.227, -3.194], [-2.555, 3.613, -3.194], [-2.555, 6.323, -1.916], [2.555, 2.71, -1.916], [0.0, 2.71, -1.916], [0.0, 6.323, -1.916], [0.0, 9.936, -1.916], [2.555, 6.323, -1.916], [-1.278, 9.033, -1.916], [-1.278, 1.807, -1.916], [1.278, 5.42, -1.916], [-3.832, 5.42, -1.916], [1.278, 1.807, -1.916], [-1.278, 5.42, -1.916], [-1.278, 8.13, -0.639], [3.832, 4.517, -0.639], [1.278, 4.517, -0.639], [1.278, 8.13, -0.639], [1.278, 0.903, -0.639], [-1.278, 4.517, -0.639], [-5.11, 7.227, -0.639], [0.0, 3.613, -0.639], [-2.555, 3.613, -0.639], [-2.555, 7.227, -0.639], [2.555, 3.613, -0.639], [0.0, 7.227, -0.639], [0.0, 9.936, 0.639], [0.0, 2.71, 0.639], [2.555, 6.323, 0.639], [-2.555, 6.323, 0.639], [2.555, 2.71, 0.639], [0.0, 6.323, 0.639], [1.278, 1.807, 0.639], [1.278, 5.42, 0.639], [-1.278, 5.42, 0.639], [-1.278, 9.033, 0.639], [-1.278, 1.807, 0.639], [-3.832, 5.42, 0.639], [1.278, 0.903, 1.916], [1.278, 4.517, 1.916], [-1.278, 4.517, 1.916], [-1.278, 8.13, 1.916], [3.832, 4.517, 1.916], [1.278, 8.13, 1.916], [2.555, 3.613, 1.916], [-2.555, 3.613, 1.916], [0.0, 7.227, 1.916], [-5.11, 7.227, 1.916], [0.0, 3.613, 1.916], [-2.555, 7.227, 1.916], [2.555, 2.71, 3.194], [2.555, 6.323, 3.194], [0.0, 6.323, 3.194], [0.0, 9.936, 3.194], [0.0, 2.71, 3.194], [-2.555, 6.323, 3.194], [-1.278, 1.807, 3.194], [-1.278, 5.42, 3.194], [-3.832, 5.42, 3.194], [1.278, 1.807, 3.194], [1.278, 5.42, 3.194], [-1.278, 9.033, 3.194], [-2.552, 3.614, 4.462], [-0.002, 7.227, 4.466], [3.832, 4.519, 4.465], [0.002, 3.614, 4.468], [1.278, 8.127, 4.463], [-0.003, -0.001, 4.471], [-1.276, 4.52, 4.47], [1.277, 4.518, 4.47], [1.274, 0.903, 4.472], [-2.558, 7.229, 4.472], [2.555, 3.614, 4.471], [-1.278, 8.129, 4.473], [2.552, 6.322, 5.735], [-1.282, 5.423, 5.749], [-1.276, 1.804, 5.741], [-3.833, 5.419, 5.738], [-0.0, 6.321, 5.743], [0.004, 2.71, 5.743], [1.281, 5.413, 5.747], [-2.557, 6.323, 5.749], [0.001, 9.931, 5.75], [1.282, 1.803, 5.754], [2.555, 2.707, 5.752], [-1.283, 9.032, 5.76], [-2.565, 3.616, 6.989], [-0.007, 7.234, 6.995], [0.003, 3.619, 7.007], [-0.003, 0.01, 7.006], [1.272, 8.132, 6.999], [3.836, 4.52, 7.0], [1.28, 4.51, 7.022], [-1.29, 4.515, 7.025], [2.566, 3.605, 7.042], [-2.553, 7.226, 7.045], [1.282, 0.901, 7.03], [-1.276, 8.131, 7.044], [2.544, 6.29, 8.279], [1.275, 5.404, 8.315], [-1.268, 1.815, 8.308], [-1.308, 5.429, 8.329], [-3.829, 5.431, 8.321], [0.021, 2.716, 8.296], [-0.015, 6.279, 8.301], [1.299, 1.826, 8.346], [-2.565, 6.311, 8.332], [-0.0, 9.919, 8.332], [2.561, 2.702, 8.345], [-1.289, 9.04, 8.377], [-2.584, 3.726, 9.327], [0.008, 7.36, 9.313], [-0.018, 0.202, 9.334], [0.019, 3.747, 9.388], [3.864, 4.529, 9.503], [1.269, 8.042, 9.503], [2.597, 3.694, 9.617], [1.257, 4.528, 9.582], [1.245, 0.9, 9.588], [-1.296, 4.379, 9.602], [-1.245, 8.038, 9.628], [-2.589, 7.231, 9.651], [-2.937, 6.282, 11.531], [0.479, 1.48, 11.568], [1.297, 5.557, 11.586], [2.883, 3.164, 11.621], [-0.572, 8.194, 11.656], [-1.307, 3.968, 11.724], [-0.011, 10.251, 12.94], [1.719, 7.86, 13.061], [3.325, 5.393, 13.085], [-0.753, 6.08, 13.04], [0.744, 3.522, 13.089], [-2.59, 8.405, 13.228], [-3.009, 6.274, 14.58], [2.951, 3.3, 14.59], [1.264, 5.69, 14.6], [-1.324, 3.89, 14.618], [0.356, 1.454, 14.627], [-0.45, 8.118, 14.622], [-0.89, 5.981, 16.107], [0.838, 3.6, 16.098], [-2.625, 8.362, 16.178], [1.659, 7.79, 16.09], [3.388, 5.397, 16.14], [-0.065, 10.18, 16.076], [-0.484, 8.086, 17.612], [1.23, 5.679, 17.612], [2.93, 3.264, 17.609], [-3.033, 6.276, 17.613], [-1.322, 3.881, 17.603], [0.368, 1.454, 17.618], [-0.894, 5.988, 19.14], [0.773, 3.554, 19.087], [-2.624, 8.381, 19.128], [1.657, 7.788, 19.038], [3.333, 5.354, 19.133], [-0.063, 10.188, 19.105]]}}, {"contact_face": "(110)", "contact_strains_percent": [3.4, 3.4], "area_angstrom2": 27.7, "formula": "B48Ga14Ir12N48", "electron_barrier_eV": 2.74, "hole_barrier_eV": 3.04, "interface_energy_J_per_m2": 3.21, "k_mesh": [6, 4, 1], "largest_force_eV_per_angstrom": 0.246, "relaxation_settled": true, "thickest_mixed_layer_angstrom": 0.0, "contact_atoms": 26, "contact_atoms_over_3.6_angstrom_from_the_semiconductors": 18, "structure_from_the_learned_potential": {"lattice_angstrom": [[2.555, 3.613, 0.0], [-5.11, 3.613, 0.0], [1.272, -1.824, 34.853]], "species": ["Ga", "Ga", "Ir", "Ir", "Ga", "Ga", "Ir", "N", "N", "B", "B", "N", "B", "N", "N", "B", "N", "B", "B", "N", "N", "B", "N", "B", "B", "B", "B", "N", "B", "N", "N", "N", "N", "B", "B", "B", "N", "N", "N", "N", "B", "B", "B", "N", "N", "N", "B", "B", "B", "N", "N", "N", "B", "B", "B", "N", "N", "N", "B", "B", "B", "N", "N", "N", "B", "B", "B", "N", "N", "N", "B", "B", "B", "N", "N", "N", "B", "B", "B", "B", "N", "N", "B", "B", "N", "B", "N", "B", "B", "N", "N", "B", "B", "B", "N", "N", "N", "B", "N", "B", "B", "N", "N", "Ir", "Ga", "Ga", "Ir", "Ir", "Ga", "Ga", "Ir", "Ir", "Ga", "Ga", "Ir", "Ir", "Ga", "Ga", "Ir", "Ir", "Ga", "Ga"], "cartesian_positions_angstrom": [[-4.103, 3.074, -13.302], [-1.376, 1.461, -13.204], [1.137, 2.166, -13.38], [-1.278, 4.133, -13.221], [0.212, 3.386, -11.34], [-2.674, 3.803, -11.256], [0.037, 0.607, -11.209], [-2.561, 6.267, -9.618], [-2.534, 2.622, -9.608], [1.212, 1.795, -9.563], [-1.209, 1.797, -9.542], [-0.008, 2.711, -9.488], [-1.28, 5.583, -9.364], [-1.283, 4.504, -8.325], [-3.834, 4.475, -8.301], [-2.551, 3.604, -8.293], [-1.264, 0.876, -8.291], [2.548, 3.593, -8.28], [0.014, 3.62, -8.278], [-2.558, 2.696, -7.026], [-0.0, 2.707, -7.009], [1.273, 1.795, -7.009], [-2.56, 6.307, -7.013], [-1.27, 1.802, -7.006], [-1.286, 5.419, -6.988], [0.001, 3.608, -5.731], [-2.555, 3.609, -5.732], [-1.278, 4.51, -5.743], [-0.005, -0.002, -5.73], [-3.836, 4.504, -5.75], [-1.28, 0.896, -5.745], [-2.557, 2.704, -4.469], [-0.0, 2.71, -4.467], [-1.275, 1.804, -4.462], [1.277, 1.803, -4.463], [-1.285, 5.422, -4.456], [-2.561, 6.325, -4.469], [-1.278, 4.517, -3.194], [-3.832, 4.517, -3.194], [-1.278, 0.903, -3.194], [-2.555, 3.613, -3.194], [-5.11, 3.613, -3.194], [0.0, 3.613, -3.194], [-2.555, 2.71, -1.916], [-2.555, 6.323, -1.916], [0.0, 2.71, -1.916], [-1.278, 5.42, -1.916], [1.278, 1.807, -1.916], [-1.278, 1.807, -1.916], [-1.278, 4.517, -0.639], [-3.832, 4.517, -0.639], [-1.278, 0.903, -0.639], [-2.555, 3.613, -0.639], [0.0, 0.0, -0.639], [0.0, 3.613, -0.639], [-2.555, 2.71, 0.639], [-2.555, 6.323, 0.639], [0.0, 2.71, 0.639], [-1.278, 5.42, 0.639], [-3.832, 5.42, 0.639], [-1.278, 1.807, 0.639], [-1.278, 4.517, 1.916], [-3.832, 4.517, 1.916], [-1.278, 0.903, 1.916], [-2.555, 3.613, 1.916], [-5.11, 3.613, 1.916], [0.0, 3.613, 1.916], [-2.555, 2.71, 3.194], [-2.555, 6.323, 3.194], [0.0, 2.71, 3.194], [-1.278, 5.42, 3.194], [1.278, 1.807, 3.194], [-1.278, 1.807, 3.194], [-3.84, 4.515, 4.466], [-1.28, 4.512, 4.467], [-1.284, 0.9, 4.469], [-0.003, 3.607, 4.461], [-2.56, 3.611, 4.461], [-0.006, -0.007, 4.466], [-3.837, 5.412, 5.734], [-2.558, 6.307, 5.745], [-2.563, 2.7, 5.745], [-1.281, 5.409, 5.735], [-1.286, 1.8, 5.736], [-0.009, 2.699, 5.749], [-0.011, 3.605, 6.995], [-3.839, 4.511, 7.014], [-2.569, 3.593, 7.014], [-5.105, 3.6, 7.008], [-1.288, 4.488, 7.016], [-1.284, 0.884, 7.028], [1.285, 1.814, 8.281], [-1.299, 5.394, 8.28], [-1.284, 1.797, 8.298], [-2.551, 6.298, 8.296], [-2.573, 2.667, 8.311], [-0.012, 2.694, 8.332], [-0.009, 3.774, 9.368], [-3.84, 4.518, 9.49], [-5.046, 3.604, 9.552], [-2.625, 3.596, 9.575], [1.289, 4.428, 9.611], [-1.289, 4.458, 9.623], [-1.241, 6.016, 11.218], [-1.398, 1.994, 11.267], [-3.62, 5.186, 11.35], [0.002, 2.318, 13.23], [-2.695, 3.959, 13.391], [-2.654, 6.874, 13.213], [-0.27, 4.873, 13.31], [-1.449, 5.79, 15.405], [1.153, 4.008, 15.345], [-1.413, 3.058, 15.366], [-3.963, 4.913, 15.352], [-2.718, 3.984, 17.431], [-0.144, 2.194, 17.432], [-0.146, 4.889, 17.431], [-2.709, 6.72, 17.43], [-1.45, 5.785, 19.456], [1.149, 3.998, 19.516], [-1.419, 3.052, 19.498], [-3.966, 4.907, 19.51]]}, "structure_relaxed_in_r2scan": {"lattice_angstrom": [[2.555, 3.613, 0.0], [-5.11, 3.613, 0.0], [1.27, -1.813, 34.724]], "species": ["Ga", "Ga", "Ir", "Ir", "Ga", "Ga", "Ir", "N", "N", "B", "B", "N", "B", "N", "N", "B", "N", "B", "B", "N", "N", "B", "N", "B", "B", "B", "B", "N", "B", "N", "N", "N", "N", "B", "B", "B", "N", "N", "N", "N", "B", "B", "B", "N", "N", "N", "B", "B", "B", "N", "N", "N", "B", "B", "B", "N", "N", "N", "B", "B", "B", "N", "N", "N", "B", "B", "B", "N", "N", "N", "B", "B", "B", "N", "N", "N", "B", "B", "B", "B", "N", "N", "B", "B", "N", "B", "N", "B", "B", "N", "N", "B", "B", "B", "N", "N", "N", "B", "N", "B", "B", "N", "N", "Ir", "Ga", "Ga", "Ir", "Ir", "Ga", "Ga", "Ir", "Ir", "Ga", "Ga", "Ir", "Ir", "Ga", "Ga", "Ir", "Ir", "Ga", "Ga"], "cartesian_positions_angstrom": [[-4.083, 3.043, -13.237], [-1.359, 1.485, -13.17], [1.154, 2.27, -13.338], [-1.27, 4.109, -13.222], [0.176, 3.447, -11.308], [-2.687, 3.834, -11.261], [0.015, 0.612, -11.219], [-2.561, 6.276, -9.64], [-2.543, 2.648, -9.608], [1.181, 1.814, -9.592], [-1.2, 1.799, -9.593], [-0.017, 2.756, -9.48], [-1.28, 5.593, -9.381], [-1.291, 4.525, -8.312], [-3.849, 4.498, -8.312], [-2.562, 3.619, -8.319], [-1.271, 0.897, -8.29], [2.533, 3.604, -8.306], [0.007, 3.642, -8.286], [-2.554, 2.714, -7.028], [0.006, 2.719, -7.006], [1.271, 1.8, -7.024], [-2.559, 6.313, -7.017], [-1.264, 1.813, -7.028], [-1.281, 5.431, -7.002], [0.011, 3.612, -5.744], [-2.553, 3.615, -5.743], [-1.271, 4.515, -5.745], [-0.004, -0.001, -5.743], [-3.835, 4.51, -5.747], [-1.272, 0.906, -5.745], [-2.551, 2.706, -4.466], [0.001, 2.711, -4.466], [-1.273, 1.804, -4.471], [1.278, 1.804, -4.472], [-1.273, 5.418, -4.469], [-2.552, 6.318, -4.467], [-1.278, 4.517, -3.194], [-3.832, 4.517, -3.194], [-1.278, 0.903, -3.194], [-2.555, 3.613, -3.194], [-5.11, 3.613, -3.194], [0.0, 3.613, -3.194], [-2.555, 2.71, -1.916], [-2.555, 6.323, -1.916], [0.0, 2.71, -1.916], [-1.278, 5.42, -1.916], [1.278, 1.807, -1.916], [-1.278, 1.807, -1.916], [-1.278, 4.517, -0.639], [-3.832, 4.517, -0.639], [-1.278, 0.903, -0.639], [-2.555, 3.613, -0.639], [0.0, 0.0, -0.639], [0.0, 3.613, -0.639], [-2.555, 2.71, 0.639], [-2.555, 6.323, 0.639], [0.0, 2.71, 0.639], [-1.278, 5.42, 0.639], [-3.832, 5.42, 0.639], [-1.278, 1.807, 0.639], [-1.278, 4.517, 1.916], [-3.832, 4.517, 1.916], [-1.278, 0.903, 1.916], [-2.555, 3.613, 1.916], [-5.11, 3.613, 1.916], [0.0, 3.613, 1.916], [-2.555, 2.71, 3.194], [-2.555, 6.323, 3.194], [0.0, 2.71, 3.194], [-1.278, 5.42, 3.194], [1.278, 1.807, 3.194], [-1.278, 1.807, 3.194], [-3.832, 4.518, 4.466], [-1.276, 4.518, 4.468], [-1.276, 0.905, 4.469], [0.001, 3.617, 4.467], [-2.553, 3.612, 4.473], [0.001, -0.0, 4.471], [-3.831, 5.418, 5.748], [-2.562, 6.329, 5.746], [-2.556, 2.707, 5.748], [-1.285, 5.426, 5.747], [-1.278, 1.809, 5.748], [0.001, 2.713, 5.742], [-0.005, 3.628, 7.001], [-3.834, 4.525, 7.011], [-2.566, 3.607, 7.03], [-5.101, 3.616, 7.034], [-1.287, 4.508, 7.021], [-1.274, 0.908, 7.03], [1.291, 1.836, 8.292], [-1.293, 5.411, 8.308], [-1.281, 1.808, 8.322], [-2.539, 6.315, 8.297], [-2.565, 2.687, 8.316], [-0.012, 2.719, 8.317], [-0.006, 3.78, 9.394], [-3.846, 4.554, 9.482], [-5.033, 3.599, 9.603], [-2.644, 3.616, 9.595], [1.288, 4.447, 9.611], [-1.283, 4.472, 9.64], [-1.261, 6.033, 11.224], [-1.41, 2.021, 11.271], [-3.655, 5.243, 11.318], [0.007, 2.301, 13.23], [-2.681, 4.07, 13.35], [-2.641, 6.903, 13.177], [-0.256, 4.848, 13.246], [-1.4, 5.869, 15.343], [1.176, 4.09, 15.308], [-1.394, 3.131, 15.291], [-3.925, 4.983, 15.311], [-2.683, 4.056, 17.368], [-0.116, 2.278, 17.368], [-0.125, 4.964, 17.367], [-2.671, 6.792, 17.368], [-1.401, 5.868, 19.392], [1.174, 4.089, 19.427], [-1.397, 3.131, 19.444], [-3.926, 4.983, 19.424]]}}, {"contact_face": "(100)", "contact_strains_percent": [3.4, -2.5], "area_angstrom2": 55.4, "formula": "B96Ga30Ir24N96", "electron_barrier_eV": 2.45, "hole_barrier_eV": 3.33, "interface_energy_J_per_m2": 3.66, "k_mesh": [6, 2, 1], "largest_force_eV_per_angstrom": 0.141, "relaxation_settled": true, "thickest_mixed_layer_angstrom": 0.0, "contact_atoms": 54, "contact_atoms_over_3.6_angstrom_from_the_semiconductors": 40, "structure_from_the_learned_potential": {"lattice_angstrom": [[2.555, 3.613, 0.0], [-10.22, 7.227, 0.0], [4.276, -1.214, 35.467]], "species": ["Ga", "Ga", "Ga", "Ga", "Ga", "Ga", "Ir", "Ir", "Ir", "Ir", "Ir", "Ir", "Ga", "Ga", "Ga", "Ga", "Ga", "Ga", "N", "N", "N", "N", "B", "B", "N", "N", "B", "B", "B", "B", "N", "N", "N", "B", "B", "N", "N", "B", "N", "B", "B", "B", "N", "N", "N", "B", "N", "B", "N", "N", "B", "B", "B", "B", "B", "B", "N", "N", "N", "N", "N", "B", "B", "B", "B", "N", "B", "N", "N", "N", "B", "N", "B", "N", "N", "B", "B", "B", "N", "N", "N", "N", "N", "N", "B", "B", "B", "B", "B", "B", "N", "N", "N", "N", "N", "N", "B", "B", "B", "B", "B", "B", "N", "N", "N", "N", "N", "N", "B", "B", "B", "B", "B", "B", "N", "N", "N", "N", "N", "N", "B", "B", "B", "B", "B", "B", "N", "N", "N", "N", "N", "N", "B", "B", "B", "B", "B", "B", "N", "N", "N", "N", "N", "N", "B", "B", "B", "B", "B", "B", "B", "B", "N", "N", "B", "B", "N", "N", "N", "B", "B", "N", "B", "N", "B", "B", "N", "B", "N", "N", "N", "B", "N", "B", "B", "B", "B", "N", "B", "B", "B", "N", "N", "N", "N", "N", "B", "B", "B", "N", "B", "N", "N", "B", "B", "N", "N", "N", "B", "B", "B", "B", "N", "N", "B", "B", "N", "N", "N", "N", "Ga", "Ga", "Ga", "Ga", "Ga", "Ga", "Ir", "Ir", "Ir", "Ir", "Ir", "Ir", "Ga", "Ga", "Ga", "Ga", "Ga", "Ga", "Ir", "Ir", "Ir", "Ir", "Ir", "Ir", "Ga", "Ga", "Ga", "Ga", "Ga", "Ga", "Ir", "Ir", "Ir", "Ir", "Ir", "Ir"], "cartesian_positions_angstrom": [[-0.642, 2.15, -14.702], [-7.905, 9.916, -14.651], [-1.153, 5.062, -14.702], [-4.632, 7.401, -14.656], [-7.552, 6.844, -14.622], [-4.142, 4.502, -14.677], [-2.453, 3.281, -13.22], [-2.823, 6.317, -13.199], [0.702, 4.051, -13.134], [-5.919, 5.531, -13.08], [-9.133, 8.262, -12.96], [-6.248, 8.602, -12.957], [-0.636, 2.373, -11.735], [-7.851, 10.11, -11.678], [-7.558, 6.822, -11.642], [-1.297, 4.979, -11.625], [-4.631, 7.134, -11.592], [-4.135, 4.234, -11.411], [-7.694, 9.816, -9.616], [-7.671, 6.249, -9.614], [-5.108, 6.315, -9.597], [-0.017, 2.571, -9.597], [-3.806, 5.454, -9.542], [-1.272, 5.496, -9.524], [-2.552, 6.283, -9.524], [-2.532, 2.654, -9.497], [-6.395, 9.162, -9.353], [-6.361, 5.589, -9.355], [1.245, 1.908, -9.341], [-1.316, 1.953, -9.293], [-6.376, 4.507, -8.341], [-6.39, 8.098, -8.338], [-8.956, 8.067, -8.332], [-5.081, 3.582, -8.324], [-5.084, 7.215, -8.316], [-1.274, 4.472, -8.309], [1.266, 4.44, -8.321], [-2.557, 3.61, -8.299], [-3.829, 4.493, -8.304], [-0.03, 3.607, -8.287], [2.535, 3.593, -8.276], [-7.667, 7.224, -8.284], [-5.108, 6.314, -7.035], [-7.659, 6.312, -7.032], [-7.677, 9.904, -7.022], [-3.819, 5.395, -7.012], [-0.016, 2.678, -7.019], [-1.275, 5.398, -7.005], [-2.55, 6.304, -7.017], [-2.556, 2.694, -6.999], [-6.372, 5.405, -6.988], [-6.382, 9.026, -6.974], [1.257, 1.792, -6.959], [-1.303, 1.792, -6.961], [-5.099, 3.6, -5.74], [-5.102, 7.217, -5.74], [-6.385, 4.502, -5.749], [-8.95, 8.11, -5.733], [-1.278, 4.494, -5.74], [-6.392, 8.115, -5.747], [-3.829, 4.502, -5.743], [-2.558, 3.603, -5.723], [-0.012, 3.603, -5.718], [-7.667, 7.218, -5.724], [-0.009, -0.009, -5.716], [-1.285, 0.879, -5.733], [-3.829, 5.416, -4.464], [-7.669, 9.934, -4.466], [0.002, 2.708, -4.463], [-5.109, 6.323, -4.474], [-6.383, 5.418, -4.461], [-7.666, 6.321, -4.469], [-1.279, 5.418, -4.46], [-2.556, 6.321, -4.469], [-2.558, 2.707, -4.46], [-6.388, 9.036, -4.456], [1.275, 1.81, -4.447], [-1.28, 1.813, -4.45], [-6.387, 8.13, -3.194], [-3.832, 4.517, -3.194], [-6.387, 4.517, -3.194], [-1.278, 4.517, -3.194], [-8.942, 8.13, -3.194], [-1.278, 0.903, -3.194], [-7.665, 7.227, -3.194], [-5.11, 3.613, -3.194], [-5.11, 7.227, -3.194], [-2.555, 3.613, -3.194], [-10.22, 7.227, -3.194], [0.0, 3.613, -3.194], [-7.665, 6.323, -1.916], [-2.555, 6.323, -1.916], [-5.11, 6.323, -1.916], [-2.555, 2.71, -1.916], [-7.665, 9.936, -1.916], [0.0, 2.71, -1.916], [-6.387, 9.033, -1.916], [-3.832, 5.42, -1.916], [-6.387, 5.42, -1.916], [-1.278, 5.42, -1.916], [1.278, 1.807, -1.916], [-1.278, 1.807, -1.916], [-6.387, 8.13, -0.639], [-3.832, 4.517, -0.639], [-6.387, 4.517, -0.639], [-1.278, 4.517, -0.639], [-8.942, 8.13, -0.639], [-1.278, 0.903, -0.639], [-7.665, 7.227, -0.639], [-5.11, 3.613, -0.639], [-5.11, 7.227, -0.639], [-2.555, 3.613, -0.639], [0.0, 0.0, -0.639], [0.0, 3.613, -0.639], [-7.665, 6.323, 0.639], [-2.555, 6.323, 0.639], [-5.11, 6.323, 0.639], [-2.555, 2.71, 0.639], [-7.665, 9.936, 0.639], [0.0, 2.71, 0.639], [-6.387, 9.033, 0.639], [-3.832, 5.42, 0.639], [-6.387, 5.42, 0.639], [-1.278, 5.42, 0.639], [-8.942, 9.033, 0.639], [-1.278, 1.807, 0.639], [-6.387, 8.13, 1.916], [-3.832, 4.517, 1.916], [-6.387, 4.517, 1.916], [-1.278, 4.517, 1.916], [-8.942, 8.13, 1.916], [-1.278, 0.903, 1.916], [-7.665, 7.227, 1.916], [-5.11, 3.613, 1.916], [-5.11, 7.227, 1.916], [-2.555, 3.613, 1.916], [-10.22, 7.227, 1.916], [0.0, 3.613, 1.916], [-7.665, 6.323, 3.194], [-2.555, 6.323, 3.194], [-5.11, 6.323, 3.194], [-2.555, 2.71, 3.194], [-7.665, 9.936, 3.194], [0.0, 2.71, 3.194], [-6.387, 9.033, 3.194], [-3.832, 5.42, 3.194], [-6.387, 5.42, 3.194], [-1.278, 5.42, 3.194], [1.278, 1.807, 3.194], [-1.278, 1.807, 3.194], [-0.0, 0.009, 4.441], [-7.666, 7.23, 4.449], [-1.277, 0.902, 4.464], [-8.94, 8.128, 4.463], [0.002, 3.612, 4.458], [-5.107, 7.232, 4.451], [-6.381, 4.515, 4.47], [-6.389, 8.13, 4.469], [-1.275, 4.516, 4.468], [-5.102, 3.608, 4.46], [-2.55, 3.612, 4.46], [-3.832, 4.517, 4.475], [-6.39, 9.037, 5.714], [-7.665, 9.926, 5.727], [-6.384, 5.422, 5.721], [1.271, 1.808, 5.714], [0.004, 2.701, 5.743], [-1.275, 1.809, 5.723], [-2.55, 2.705, 5.743], [-7.667, 6.315, 5.741], [-2.547, 6.321, 5.754], [-3.818, 5.422, 5.735], [-5.107, 6.319, 5.745], [-1.264, 5.414, 5.737], [-0.023, -0.004, 6.959], [-7.668, 7.23, 6.964], [-5.104, 7.229, 6.975], [-1.277, 0.898, 6.995], [-5.087, 3.616, 6.992], [0.007, 3.6, 7.012], [-2.533, 3.599, 7.017], [-6.385, 8.121, 7.021], [-1.263, 4.509, 7.014], [-8.952, 8.103, 7.011], [-6.38, 4.513, 7.023], [-3.821, 4.523, 7.029], [-6.409, 9.028, 8.28], [1.254, 1.806, 8.282], [-6.381, 5.414, 8.285], [-2.543, 2.689, 8.305], [-1.268, 1.808, 8.302], [-7.678, 9.87, 8.316], [0.014, 2.674, 8.311], [-3.798, 5.419, 8.316], [-1.24, 5.39, 8.329], [-5.11, 6.297, 8.334], [-7.671, 6.259, 8.325], [-2.531, 6.319, 8.336], [-0.033, 0.15, 9.293], [-7.688, 7.331, 9.334], [-5.113, 7.358, 9.354], [-5.07, 3.784, 9.357], [1.307, 4.467, 9.499], [-1.263, 4.478, 9.526], [0.015, 3.69, 9.531], [-2.516, 3.649, 9.546], [-8.952, 7.994, 9.594], [-3.819, 4.516, 9.597], [-6.409, 8.023, 9.618], [-3.83, 8.056, 9.613], [-2.825, 2.434, 11.418], [-3.34, 5.321, 11.574], [0.009, 3.172, 11.634], [-6.277, 5.015, 11.635], [-6.569, 8.299, 11.682], [-9.561, 7.783, 11.744], [-4.957, 6.784, 12.924], [-7.842, 6.436, 12.991], [-4.637, 3.713, 13.06], [-8.227, 9.456, 13.148], [-1.555, 4.493, 13.189], [-1.176, 1.459, 13.213], [-2.87, 2.684, 14.666], [-6.245, 5.031, 14.624], [-3.349, 5.587, 14.647], [0.122, 3.244, 14.696], [-6.59, 8.101, 14.653], [-9.571, 7.555, 14.706], [-7.908, 6.272, 16.178], [-4.958, 6.859, 16.175], [-1.154, 1.449, 16.234], [-8.338, 9.302, 16.21], [-4.571, 3.833, 16.225], [-1.59, 4.46, 16.246], [-6.624, 8.085, 17.723], [-6.231, 5.059, 17.736], [0.134, 3.254, 17.728], [-9.628, 7.482, 17.719], [-3.295, 5.65, 17.745], [-2.868, 2.641, 17.74], [-7.911, 6.292, 19.23], [-4.947, 6.868, 19.3], [-1.142, 1.449, 19.22], [-8.366, 9.278, 19.204], [-4.552, 3.842, 19.297], [-1.593, 4.435, 19.256]]}, "structure_relaxed_in_r2scan": {"lattice_angstrom": [[2.555, 3.613, 0.0], [-10.22, 7.227, 0.0], [4.268, -1.191, 35.344]], "species": ["Ga", "Ga", "Ga", "Ga", "Ga", "Ga", "Ir", "Ir", "Ir", "Ir", "Ir", "Ir", "Ga", "Ga", "Ga", "Ga", "Ga", "Ga", "N", "N", "N", "N", "B", "B", "N", "N", "B", "B", "B", "B", "N", "N", "N", "B", "B", "N", "N", "B", "N", "B", "B", "B", "N", "N", "N", "B", "N", "B", "N", "N", "B", "B", "B", "B", "B", "B", "N", "N", "N", "N", "N", "B", "B", "B", "B", "N", "B", "N", "N", "N", "B", "N", "B", "N", "N", "B", "B", "B", "N", "N", "N", "N", "N", "N", "B", "B", "B", "B", "B", "B", "N", "N", "N", "N", "N", "N", "B", "B", "B", "B", "B", "B", "N", "N", "N", "N", "N", "N", "B", "B", "B", "B", "B", "B", "N", "N", "N", "N", "N", "N", "B", "B", "B", "B", "B", "B", "N", "N", "N", "N", "N", "N", "B", "B", "B", "B", "B", "B", "N", "N", "N", "N", "N", "N", "B", "B", "B", "B", "B", "B", "B", "B", "N", "N", "B", "B", "N", "N", "N", "B", "B", "N", "B", "N", "B", "B", "N", "B", "N", "N", "N", "B", "N", "B", "B", "B", "B", "N", "B", "B", "B", "N", "N", "N", "N", "N", "B", "B", "B", "N", "B", "N", "N", "B", "B", "N", "N", "N", "B", "B", "B", "B", "N", "N", "B", "B", "N", "N", "N", "N", "Ga", "Ga", "Ga", "Ga", "Ga", "Ga", "Ir", "Ir", "Ir", "Ir", "Ir", "Ir", "Ga", "Ga", "Ga", "Ga", "Ga", "Ga", "Ir", "Ir", "Ir", "Ir", "Ir", "Ir", "Ga", "Ga", "Ga", "Ga", "Ga", "Ga", "Ir", "Ir", "Ir", "Ir", "Ir", "Ir"], "cartesian_positions_angstrom": [[-0.733, 2.071, -14.668], [-7.944, 9.892, -14.607], [-1.186, 5.077, -14.656], [-4.588, 7.472, -14.58], [-7.538, 6.864, -14.574], [-4.144, 4.519, -14.603], [-2.448, 3.282, -13.21], [-2.814, 6.37, -13.158], [0.551, 3.881, -13.138], [-5.852, 5.686, -13.041], [-9.211, 8.13, -13.014], [-6.252, 8.67, -12.908], [-0.804, 2.14, -11.724], [-7.955, 10.044, -11.655], [-7.538, 6.875, -11.592], [-1.336, 4.877, -11.583], [-4.525, 7.297, -11.498], [-4.17, 4.152, -11.304], [-7.7, 9.845, -9.608], [-7.674, 6.298, -9.605], [-5.093, 6.343, -9.577], [-0.005, 2.625, -9.546], [-3.795, 5.46, -9.582], [-1.266, 5.504, -9.565], [-2.545, 6.323, -9.531], [-2.534, 2.672, -9.497], [-6.395, 9.166, -9.411], [-6.351, 5.564, -9.456], [1.233, 1.936, -9.34], [-1.311, 1.962, -9.358], [-6.378, 4.538, -8.33], [-6.387, 8.127, -8.334], [-8.955, 8.091, -8.319], [-5.088, 3.612, -8.342], [-5.077, 7.239, -8.339], [-1.278, 4.505, -8.305], [1.268, 4.482, -8.313], [-2.555, 3.635, -8.324], [-3.827, 4.518, -8.3], [-0.031, 3.637, -8.318], [2.527, 3.621, -8.314], [-7.661, 7.238, -8.319], [-5.105, 6.34, -7.033], [-7.665, 6.332, -7.037], [-7.674, 9.928, -7.035], [-3.819, 5.421, -7.039], [-0.009, 2.704, -7.013], [-1.278, 5.423, -7.033], [-2.552, 6.329, -7.016], [-2.554, 2.71, -6.998], [-6.37, 5.432, -7.027], [-6.385, 9.041, -7.015], [1.257, 1.814, -6.993], [-1.296, 1.816, -6.994], [-5.103, 3.611, -5.757], [-5.097, 7.227, -5.759], [-6.385, 4.525, -5.756], [-8.948, 8.125, -5.75], [-1.28, 4.514, -5.743], [-6.387, 8.13, -5.759], [-3.832, 4.52, -5.746], [-2.559, 3.614, -5.741], [-0.013, 3.616, -5.739], [-7.664, 7.228, -5.749], [-0.01, -0.0, -5.744], [-1.28, 0.896, -5.741], [-3.832, 5.42, -4.475], [-7.664, 9.934, -4.473], [-0.001, 2.706, -4.466], [-5.111, 6.331, -4.474], [-6.381, 5.42, -4.474], [-7.664, 6.325, -4.475], [-1.281, 5.419, -4.471], [-2.557, 6.325, -4.468], [-2.556, 2.707, -4.461], [-6.384, 9.03, -4.472], [1.274, 1.806, -4.465], [-1.284, 1.807, -4.463], [-6.387, 8.13, -3.194], [-3.832, 4.517, -3.194], [-6.387, 4.517, -3.194], [-1.278, 4.517, -3.194], [-8.942, 8.13, -3.194], [-1.278, 0.903, -3.194], [-7.665, 7.227, -3.194], [-5.11, 3.613, -3.194], [-5.11, 7.227, -3.194], [-2.555, 3.613, -3.194], [-10.22, 7.227, -3.194], [0.0, 3.613, -3.194], [-7.665, 6.323, -1.916], [-2.555, 6.323, -1.916], [-5.11, 6.323, -1.916], [-2.555, 2.71, -1.916], [-7.665, 9.936, -1.916], [0.0, 2.71, -1.916], [-6.387, 9.033, -1.916], [-3.832, 5.42, -1.916], [-6.387, 5.42, -1.916], [-1.278, 5.42, -1.916], [1.278, 1.807, -1.916], [-1.278, 1.807, -1.916], [-6.387, 8.13, -0.639], [-3.832, 4.517, -0.639], [-6.387, 4.517, -0.639], [-1.278, 4.517, -0.639], [-8.942, 8.13, -0.639], [-1.278, 0.903, -0.639], [-7.665, 7.227, -0.639], [-5.11, 3.613, -0.639], [-5.11, 7.227, -0.639], [-2.555, 3.613, -0.639], [0.0, 0.0, -0.639], [0.0, 3.613, -0.639], [-7.665, 6.323, 0.639], [-2.555, 6.323, 0.639], [-5.11, 6.323, 0.639], [-2.555, 2.71, 0.639], [-7.665, 9.936, 0.639], [0.0, 2.71, 0.639], [-6.387, 9.033, 0.639], [-3.832, 5.42, 0.639], [-6.387, 5.42, 0.639], [-1.278, 5.42, 0.639], [-8.942, 9.033, 0.639], [-1.278, 1.807, 0.639], [-6.387, 8.13, 1.916], [-3.832, 4.517, 1.916], [-6.387, 4.517, 1.916], [-1.278, 4.517, 1.916], [-8.942, 8.13, 1.916], [-1.278, 0.903, 1.916], [-7.665, 7.227, 1.916], [-5.11, 3.613, 1.916], [-5.11, 7.227, 1.916], [-2.555, 3.613, 1.916], [-10.22, 7.227, 1.916], [0.0, 3.613, 1.916], [-7.665, 6.323, 3.194], [-2.555, 6.323, 3.194], [-5.11, 6.323, 3.194], [-2.555, 2.71, 3.194], [-7.665, 9.936, 3.194], [0.0, 2.71, 3.194], [-6.387, 9.033, 3.194], [-3.832, 5.42, 3.194], [-6.387, 5.42, 3.194], [-1.278, 5.42, 3.194], [1.278, 1.807, 3.194], [-1.278, 1.807, 3.194], [-0.005, 0.0, 4.464], [-7.669, 7.225, 4.466], [-1.276, 0.9, 4.46], [-8.943, 8.126, 4.465], [-0.002, 3.613, 4.472], [-5.107, 7.224, 4.472], [-6.387, 4.518, 4.474], [-6.387, 8.125, 4.471], [-1.279, 4.518, 4.466], [-5.104, 3.612, 4.475], [-2.554, 3.611, 4.476], [-3.833, 4.522, 4.474], [-6.397, 9.03, 5.742], [-7.667, 9.926, 5.739], [-6.386, 5.419, 5.749], [1.266, 1.805, 5.74], [-0.001, 2.701, 5.739], [-1.282, 1.803, 5.744], [-2.556, 2.709, 5.745], [-7.67, 6.315, 5.749], [-2.551, 6.327, 5.754], [-3.819, 5.417, 5.76], [-5.109, 6.321, 5.758], [-1.27, 5.413, 5.756], [-0.019, 0.006, 6.993], [-7.682, 7.232, 6.992], [-5.106, 7.232, 7.012], [-1.279, 0.898, 7.001], [-5.093, 3.622, 7.025], [-0.001, 3.61, 7.03], [-2.54, 3.612, 7.038], [-6.394, 8.12, 7.034], [-1.273, 4.52, 7.017], [-8.95, 8.119, 7.013], [-6.387, 4.524, 7.038], [-3.827, 4.529, 7.034], [-6.414, 9.039, 8.314], [1.249, 1.828, 8.316], [-6.384, 5.431, 8.32], [-2.548, 2.71, 8.298], [-1.276, 1.827, 8.323], [-7.672, 9.901, 8.312], [0.001, 2.697, 8.305], [-3.8, 5.429, 8.338], [-1.256, 5.418, 8.339], [-5.109, 6.32, 8.333], [-7.677, 6.283, 8.318], [-2.547, 6.343, 8.329], [-0.031, 0.154, 9.362], [-7.709, 7.355, 9.34], [-5.116, 7.361, 9.404], [-5.074, 3.753, 9.456], [1.297, 4.478, 9.495], [-1.266, 4.518, 9.531], [0.011, 3.696, 9.563], [-2.518, 3.652, 9.582], [-8.945, 8.047, 9.541], [-3.818, 4.535, 9.576], [-6.419, 8.035, 9.609], [-3.842, 8.099, 9.607], [-2.897, 2.331, 11.291], [-3.252, 5.49, 11.505], [-0.054, 3.069, 11.585], [-6.26, 5.065, 11.602], [-6.677, 8.233, 11.655], [-9.755, 7.545, 11.719], [-4.969, 6.865, 12.933], [-7.928, 6.317, 13.01], [-4.574, 3.89, 13.061], [-8.402, 9.29, 13.123], [-1.55, 4.567, 13.165], [-1.195, 1.47, 13.192], [-2.874, 2.72, 14.608], [-6.25, 5.057, 14.593], [-3.308, 5.67, 14.602], [0.081, 3.27, 14.644], [-6.655, 8.083, 14.603], [-9.679, 7.491, 14.648], [-7.954, 6.27, 16.101], [-4.984, 6.871, 16.123], [-1.18, 1.467, 16.181], [-8.394, 9.288, 16.13], [-4.579, 3.861, 16.177], [-1.613, 4.474, 16.2], [-6.68, 8.085, 17.651], [-6.259, 5.072, 17.675], [0.103, 3.272, 17.674], [-9.673, 7.483, 17.654], [-3.297, 5.676, 17.692], [-2.885, 2.674, 17.691], [-7.96, 6.283, 19.163], [-4.973, 6.886, 19.223], [-1.181, 1.458, 19.164], [-8.405, 9.29, 19.134], [-4.562, 3.876, 19.266], [-1.599, 4.473, 19.222]]}}, {"contact_face": "(110)", "contact_strains_percent": [-2.5, -2.5], "area_angstrom2": 36.9, "formula": "B52Ga21Ir15N52", "electron_barrier_eV": 2.68, "hole_barrier_eV": 3.1, "interface_energy_J_per_m2": 3.48, "rough_electron_barriers_at_the_semiconductors_upper_and_lower_faces_from_the_field_in_its_middle_eV": [2.84, 2.52], "k_mesh": [6, 4, 1], "largest_force_eV_per_angstrom": 0.223, "relaxation_settled": true, "thickest_mixed_layer_angstrom": 0.0, "contact_atoms": 36, "contact_atoms_over_3.6_angstrom_from_the_semiconductors": 30, "structure_from_the_learned_potential": {"lattice_angstrom": [[5.11, 0.0, 0.0], [0.0, 7.227, 0.0], [2.488, 1.645, 32.14]], "species": ["Ga", "Ga", "Ga", "Ir", "Ir", "Ir", "Ga", "Ga", "Ga", "B", "N", "N", "N", "B", "N", "B", "B", "B", "N", "N", "B", "N", "B", "B", "N", "B", "B", "N", "N", "N", "N", "B", "B", "B", "B", "B", "N", "N", "N", "B", "N", "N", "N", "N", "N", "B", "B", "B", "B", "N", "N", "N", "N", "B", "B", "B", "B", "N", "N", "N", "N", "B", "B", "B", "B", "N", "N", "N", "N", "B", "B", "B", "B", "N", "N", "N", "N", "B", "B", "B", "B", "N", "N", "N", "N", "B", "B", "B", "B", "B", "B", "N", "N", "B", "B", "N", "N", "N", "B", "N", "N", "N", "B", "B", "B", "B", "B", "B", "N", "N", "N", "B", "N", "Ga", "Ga", "Ga", "Ir", "Ir", "Ir", "Ga", "Ga", "Ga", "Ir", "Ir", "Ir", "Ga", "Ga", "Ga", "Ir", "Ir", "Ir", "Ga", "Ga", "Ga", "Ir", "Ir", "Ir", "Ga", "Ga", "Ga"], "cartesian_positions_angstrom": [[4.184, 5.812, -12.431], [0.737, 3.436, -12.305], [2.442, 1.052, -12.084], [4.985, 1.036, -12.107], [1.659, 5.875, -12.121], [3.266, 3.422, -12.09], [0.343, 6.649, -10.213], [2.612, 4.741, -10.082], [4.686, 2.214, -9.913], [5.095, 3.597, -8.333], [1.31, 4.412, -8.336], [3.778, 4.454, -8.306], [3.844, 0.889, -8.298], [0.014, 0.027, -8.246], [1.281, 0.883, -8.255], [2.552, 0.228, -8.085], [2.542, 3.73, -7.99], [1.275, 5.413, -7.055], [2.56, 6.306, -7.077], [0.001, 6.275, -7.052], [3.837, 5.417, -7.049], [-0.004, 2.696, -7.021], [3.858, 1.793, -7.011], [1.252, 1.794, -7.02], [2.554, 2.663, -7.002], [-0.005, 3.612, -5.742], [-0.005, 7.207, -5.733], [1.277, 4.517, -5.758], [3.825, 4.516, -5.757], [3.834, 0.888, -5.746], [1.266, 0.889, -5.738], [2.552, 0.004, -5.718], [2.553, 3.62, -5.694], [3.834, 1.801, -4.465], [1.274, 5.424, -4.464], [3.833, 5.42, -4.468], [5.106, 6.317, -4.47], [2.554, 6.321, -4.474], [5.104, 2.71, -4.471], [1.267, 1.802, -4.459], [2.551, 2.704, -4.462], [3.832, 4.517, -3.194], [3.832, 0.903, -3.194], [1.278, 4.517, -3.194], [1.278, 0.903, -3.194], [0.0, 0.0, -3.194], [0.0, 3.613, -3.194], [2.555, 0.0, -3.194], [2.555, 3.613, -3.194], [0.0, 6.323, -1.916], [0.0, 2.71, -1.916], [2.555, 6.323, -1.916], [2.555, 2.71, -1.916], [1.278, 1.807, -1.916], [1.278, 5.42, -1.916], [3.832, 1.807, -1.916], [3.832, 5.42, -1.916], [1.278, 0.903, -0.639], [1.278, 4.517, -0.639], [3.832, 0.903, -0.639], [3.832, 4.517, -0.639], [2.555, 3.613, -0.639], [2.555, 7.227, -0.639], [5.11, 3.613, -0.639], [5.11, 7.227, -0.639], [2.555, 2.71, 0.639], [2.555, 6.323, 0.639], [0.0, 2.71, 0.639], [0.0, 6.323, 0.639], [3.832, 5.42, 0.639], [3.832, 1.807, 0.639], [1.278, 5.42, 0.639], [1.278, 1.807, 0.639], [3.832, 4.517, 1.916], [3.832, 0.903, 1.916], [1.278, 4.517, 1.916], [1.278, 0.903, 1.916], [0.0, 0.0, 1.916], [0.0, 3.613, 1.916], [2.555, 0.0, 1.916], [2.555, 3.613, 1.916], [0.0, 6.323, 3.194], [0.0, 2.71, 3.194], [2.555, 6.323, 3.194], [2.555, 2.71, 3.194], [1.278, 1.807, 3.194], [1.278, 5.42, 3.194], [3.832, 1.807, 3.194], [3.832, 5.42, 3.194], [2.549, 0.006, 4.442], [2.553, 3.618, 4.438], [3.827, 4.515, 4.47], [1.278, 0.905, 4.465], [5.106, 3.609, 4.458], [5.112, -0.006, 4.463], [3.826, 0.899, 4.474], [1.276, 4.518, 4.48], [2.559, 2.687, 5.754], [3.835, 1.812, 5.744], [5.099, 2.675, 5.762], [5.1, 6.312, 5.767], [2.557, 6.312, 5.788], [1.263, 5.44, 5.777], [3.838, 5.425, 5.772], [1.268, 1.803, 5.77], [2.565, 3.795, 6.773], [2.527, 0.205, 6.79], [5.078, 3.666, 6.921], [1.281, 0.872, 7.003], [3.822, 4.477, 7.006], [1.276, 4.434, 7.023], [0.018, 0.032, 7.005], [3.813, 0.897, 7.04], [3.951, 1.88, 8.817], [5.09, 6.25, 8.867], [0.953, 3.455, 8.954], [2.509, 2.728, 10.755], [4.181, 0.315, 10.911], [0.758, 5.129, 10.922], [1.646, 0.329, 10.956], [3.298, 5.12, 10.945], [5.044, 2.689, 11.263], [4.114, 3.88, 13.304], [0.743, 1.458, 13.327], [2.421, 6.281, 13.249], [1.589, 3.867, 13.203], [3.274, 1.466, 13.198], [4.974, 6.292, 13.184], [2.395, 2.654, 15.483], [4.102, 0.239, 15.454], [0.703, 5.064, 15.444], [4.948, 2.657, 15.463], [1.554, 0.239, 15.466], [3.254, 5.06, 15.454], [0.682, 1.447, 17.64], [2.412, 6.256, 17.616], [4.097, 3.851, 17.645], [3.25, 1.455, 17.709], [4.963, 6.245, 17.686], [1.528, 3.857, 17.721]]}, "structure_relaxed_in_r2scan": {"lattice_angstrom": [[5.11, 0.0, 0.0], [0.0, 7.227, 0.0], [2.218, 1.474, 32.119]], "species": ["Ga", "Ga", "Ga", "Ir", "Ir", "Ir", "Ga", "Ga", "Ga", "B", "N", "N", "N", "B", "N", "B", "B", "B", "N", "N", "B", "N", "B", "B", "N", "B", "B", "N", "N", "N", "N", "B", "B", "B", "B", "B", "N", "N", "N", "B", "N", "N", "N", "N", "N", "B", "B", "B", "B", "N", "N", "N", "N", "B", "B", "B", "B", "N", "N", "N", "N", "B", "B", "B", "B", "N", "N", "N", "N", "B", "B", "B", "B", "N", "N", "N", "N", "B", "B", "B", "B", "N", "N", "N", "N", "B", "B", "B", "B", "B", "B", "N", "N", "B", "B", "N", "N", "N", "B", "N", "N", "N", "B", "B", "B", "B", "B", "B", "N", "N", "N", "B", "N", "Ga", "Ga", "Ga", "Ir", "Ir", "Ir", "Ga", "Ga", "Ga", "Ir", "Ir", "Ir", "Ga", "Ga", "Ga", "Ir", "Ir", "Ir", "Ga", "Ga", "Ga", "Ir", "Ir", "Ir", "Ga", "Ga", "Ga"], "cartesian_positions_angstrom": [[4.151, 5.854, -12.328], [0.752, 3.451, -12.214], [2.452, 1.066, -12.057], [5.001, 1.056, -12.131], [1.624, 5.877, -12.114], [3.277, 3.448, -12.073], [0.346, 6.689, -10.205], [2.597, 4.789, -10.089], [4.666, 2.267, -9.957], [5.085, 3.608, -8.364], [1.31, 4.424, -8.343], [3.773, 4.47, -8.306], [3.841, 0.917, -8.292], [0.018, 0.053, -8.264], [1.299, 0.9, -8.267], [2.561, 0.247, -8.085], [2.539, 3.745, -7.989], [1.274, 5.43, -7.078], [2.559, 6.331, -7.068], [-0.001, 6.297, -7.049], [3.834, 5.435, -7.059], [-0.004, 2.716, -7.033], [3.854, 1.818, -7.024], [1.259, 1.816, -7.043], [2.554, 2.688, -6.991], [0.0, 3.618, -5.761], [0.002, 7.22, -5.751], [1.281, 4.527, -5.759], [3.833, 4.526, -5.747], [3.839, 0.901, -5.74], [1.272, 0.904, -5.739], [2.554, 0.018, -5.731], [2.557, 3.63, -5.707], [3.829, 1.807, -4.468], [1.276, 5.421, -4.473], [3.836, 5.423, -4.47], [5.112, 6.322, -4.473], [2.555, 6.324, -4.478], [5.102, 2.713, -4.473], [1.265, 1.805, -4.468], [2.546, 2.71, -4.463], [3.832, 4.517, -3.194], [3.832, 0.903, -3.194], [1.278, 4.517, -3.194], [1.278, 0.903, -3.194], [0.0, 0.0, -3.194], [0.0, 3.613, -3.194], [2.555, 0.0, -3.194], [2.555, 3.613, -3.194], [0.0, 6.323, -1.916], [0.0, 2.71, -1.916], [2.555, 6.323, -1.916], [2.555, 2.71, -1.916], [1.278, 1.807, -1.916], [1.278, 5.42, -1.916], [3.832, 1.807, -1.916], [3.832, 5.42, -1.916], [1.278, 0.903, -0.639], [1.278, 4.517, -0.639], [3.832, 0.903, -0.639], [3.832, 4.517, -0.639], [2.555, 3.613, -0.639], [2.555, 7.227, -0.639], [5.11, 3.613, -0.639], [5.11, 7.227, -0.639], [2.555, 2.71, 0.639], [2.555, 6.323, 0.639], [0.0, 2.71, 0.639], [0.0, 6.323, 0.639], [3.832, 5.42, 0.639], [3.832, 1.807, 0.639], [1.278, 5.42, 0.639], [1.278, 1.807, 0.639], [3.832, 4.517, 1.916], [3.832, 0.903, 1.916], [1.278, 4.517, 1.916], [1.278, 0.903, 1.916], [0.0, 0.0, 1.916], [0.0, 3.613, 1.916], [2.555, 0.0, 1.916], [2.555, 3.613, 1.916], [0.0, 6.323, 3.194], [0.0, 2.71, 3.194], [2.555, 6.323, 3.194], [2.555, 2.71, 3.194], [1.278, 1.807, 3.194], [1.278, 5.42, 3.194], [3.832, 1.807, 3.194], [3.832, 5.42, 3.194], [2.556, 0.016, 4.447], [2.563, 3.628, 4.447], [3.839, 4.522, 4.464], [1.284, 0.913, 4.466], [5.117, 3.618, 4.468], [5.119, 0.002, 4.472], [3.837, 0.905, 4.468], [1.286, 4.525, 4.473], [2.577, 2.71, 5.753], [3.854, 1.821, 5.752], [5.118, 2.698, 5.762], [5.116, 6.324, 5.756], [2.569, 6.334, 5.775], [1.277, 5.453, 5.779], [3.854, 5.441, 5.778], [1.286, 1.816, 5.789], [2.594, 3.81, 6.781], [2.539, 0.219, 6.795], [5.108, 3.688, 6.936], [1.304, 0.885, 7.011], [3.849, 4.49, 6.999], [1.311, 4.465, 7.003], [0.039, 0.03, 7.028], [3.828, 0.902, 7.027], [3.944, 1.894, 8.806], [5.076, 6.254, 8.856], [0.969, 3.508, 8.956], [2.58, 2.825, 10.708], [4.217, 0.381, 10.858], [0.786, 5.18, 10.882], [1.667, 0.382, 10.964], [3.306, 5.206, 10.961], [5.093, 2.733, 11.295], [3.956, 3.802, 13.339], [0.519, 1.38, 13.404], [2.258, 6.218, 13.328], [1.439, 3.816, 13.247], [3.074, 1.415, 13.156], [4.82, 6.218, 13.148], [2.192, 2.569, 15.537], [3.886, 0.143, 15.56], [0.507, 4.977, 15.54], [4.741, 2.566, 15.495], [1.348, 0.152, 15.502], [3.063, 4.974, 15.488], [0.475, 1.354, 17.718], [2.196, 6.163, 17.738], [3.884, 3.755, 17.725], [3.041, 1.364, 17.712], [4.749, 6.154, 17.708], [1.321, 3.757, 17.726]]}}], "notes_on_the_results": {"notes": ["the search could add or remove atoms at the chemical potentials given, as if from a reservoir, and the interface energy includes what that gained; had the two crystals been their only source, with pure elements left over, the same cells would give 3.86 J/m², or less if those elements reacted in turn"]}, "run_times": ["structure search with the learned potential PET-MAD, 5 runs (122 to 246 atoms): 620 to 1,171 s each on 16 vCPUs (AMD EPYC).", "r²SCAN relaxation in our DFT code, 4 runs (122 to 246 atoms): 185 to 2,067 s each on 16 vCPUs (Intel Xeon).", "r²SCAN single point in our DFT code (246 atoms): 1,401 s on 16 vCPUs (Intel Xeon).", "r²SCAN single point in our DFT code, 3 runs (122 to 246 atoms): 71 to 158 s each on 16 vCPUs (AMD EPYC, Intel Xeon)."]}